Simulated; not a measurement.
{"formula": "TaNb3Se2", "space_group": "C2/m", "property": "optical response and colour of a metal", "method": {"name": "r²SCAN", "program": "dft", "known_error": "In our tests on 21 metals, its reflectance near 633 nm missed the measured one by 4 percentage points in the median, but by 19 to 28 in copper, TiN and AuAl₂, and in an earlier test by 38 in VN."}, "notes": ["The spectrum is that of independent particles, without local fields or spin–orbit coupling. The free electrons' damping isn't calculated, but taken as 0.1 eV. The transitions between bands are smeared by 0.1 eV, and their lifetimes, which would smooth peaks and dips, are left out.", "A reflectance is a flat surface's at normal incidence, and the colour is that of its mirror reflection in daylight. They and ε are means over polarisations. The film is free-standing and has that mean ε, and the sunlight is AM1.5G. The sphere is far smaller than the wavelength, and a value for a range is a mean over photon energy.", "The lowest plasmon is taken as the first energy at which ε₁ rises through zero with an ε₂ under 2, or under 5 if that zero is sharp. The strongest peak of energy loss can lie far higher. Over 8 eV ε₁ often grazes zero, so the plasmon can be many eV wide, and another zero could have counted. Its energy hasn't been tested against measurement."], "structure": {"cell": {"a": 14.043, "b": 3.429, "c": 9.338, "beta": 92.38}, "sites": [["Ta", "4i", 0.2442, 0, 0.3776], ["Nb", "4i", 0.0858, 0, 0.6461], ["Nb", "4i", 0.2826, 0, 0.8771], ["Nb", "4i", 0.4148, 0, 0.6011], ["Se", "4i", 0.0766, 0, 0.186], ["Se", "4i", 0.3603, 0, 0.1399]], "relaxed_in": "r²SCAN", "starting_structure": "a calculated one, made by putting other elements into a structure from the Materials Project or the Crystallography Open Database and relaxing it with the learned potential PET-OMat"}, "values": {"unscreened_plasma_energy_of_free_electrons_eV": 2.48, "least_unscreened_plasma_energy_over_polarisations_eV": 2.14, "polarisation_of_plasmon_and_onset": "in the direction in which the crystal conducts best", "lowest_plasmon_eV": 21.49, "interband_onset_eV": null, "reflectance_percent": {"450 nm": 49, "550 nm": 51, "633 nm": 53, "650 nm": 53}, "permittivity_at_633_nm": {"ε1": 2.2, "ε2": 21}, "interband_ε2": {"0.5 eV": 82, "0.75 eV": 51, "1 eV": 40, "1.25 eV": 31, "1.5 eV": 27, "2 eV": 21, "3 eV": 15, "5 eV": 11}, "colour_CIELAB": {"L*": 77, "a*": 1, "b*": 2, "C*": 3}, "sunlight_absorbed_by_an_opaque_piece_percent": 43, "daylight_through_a_10_nm_film_percent": 23, "width_of_hyperbolic_range_eV": 0.0, "absorption_of_a_small_sphere_in_water_um2_per_um3": {"400 to 700 nm": 14, "700 to 1350 nm": 4.9}, "mean_interband_ε2_from_800_to_2500_nm": 43}, "ground_state": {"method": "r²SCAN", "program": "dft", "energy_above_hull_meV_per_atom": 11, "magnetic_order": "none"}, "notes_on_the_results": {"notes": ["The free electrons' plasma energy is 2.48 eV (2.9 along b, 2.4 at 4° from a and 2.1 nearly perpendicular to the ab plane). The plasmon is given for light polarised in the direction in which the crystal conducts best. That polarisation's ε₁ first rises through zero at 1.82 eV, but with an ε₂ of 21 that is too damped to count as a plasmon. The lowest zero that is sharp, or has little loss, is the plasmon at 21.49 eV.", "For light polarised in the direction in which the crystal conducts best, the ε₂ of the transitions between bands is already over 1 at 0.3 eV, the lowest energy that is looked at, so no onset is given. A clear window, in which it stays under 1 just above the plasmon, is looked for only where the plasmon lies under 5 eV.", "At 633 nm, depending on the polarisation, the reflectance runs from 51 to 55%, a contrast of 4 points.", "The absorption of a small sphere of it in water has no strong, clear peak between 0.5 and 5 eV, but rises to 46 μm² per μm³ by 5 eV. The sphere's plasmon needs ε₁ near −3.5 and a small ε₂.", "From 0.3 eV, the lowest energy that is looked at, to 1.86 eV, ε₁ is negative for one polarisation and positive for another, and that is the widest of several such stretches. But to count as hyperbolic it has to be larger in size than ε₂ in both, and no such range is 0.05 eV wide. Within that stretch it comes nearest at 0.91 eV, where ε is −8.7 + 42i perpendicular to the bc plane and 6.7 + 41i along c."]}, "run_times": {"this_property": ["r²SCAN single point with independent-particle optics (12 atoms, 270 k-points, 191 bands, k·p interpolation between the k-points): 64 s on 16 vCPUs (AMD EPYC)."]}}